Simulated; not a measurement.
{"formula": "Ba2NiPt6Si", "space_group": "R-3m", "property": "band gap", "method": {"name": "HSE06, without phonons or spin–orbit coupling", "program": "dft", "known_error": "In our tests HSE06 closed several narrow gaps, of up to 0.3 eV, and an optical one of 0.75 eV. A zero can also be false where the real crystal has a lower symmetry."}, "values": {"band_gap_eV": 0.0, "band_gap_with_spin_orbit_eV": null}, "structure": {"cell": {"a": 6.824, "c": 15.294}, "sites": [["Ba", "6c", 0, 0, 0.1958], ["Ni", "3a", 0, 0, 0], ["Pt", "18h", 0.1323, 0.8677, 0.6224], ["Si", "3b", 0, 0, 0.5]], "relaxed_in": "r²SCAN", "starting_structure": "a calculated one from the Alexandria database"}, "ground_state": {"method": "r²SCAN", "program": "dft", "energy_above_hull_meV_per_atom": 66, "band_gap_eV": 0.0, "band_gap_with_spin_orbit_eV": 0.0, "magnetic_order": "none"}, "notes_on_the_results": {"notes": ["HSE06 with spin–orbit coupling wasn't run, since so plain a metal would have no gap with it either."]}, "run_times": {"this_property": ["HSE06 single point with band energies (10 atoms, 80 k-points, bands at 10 k-points): 31 s on 16 vCPUs (AMD EPYC)."]}}